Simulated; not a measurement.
{"material": "YAs", "space_group": "Fm-3m (225)", "method": "Plane-wave PAW DFT in our DFT code, on a perfect, fully ordered crystal, which may really be disordered, or stable only at another pressure or temperature. The main method, r²SCAN, relaxed it at 0 K within its space group, and searched its primitive cell for a lower electronic or magnetic state. Its Fermi surface is in r²SCAN, PBEsol, LAK (the meta-GGA of Lebeda, Aschebrock and Kümmel), HSE06 and r²SCAN with spin–orbit coupling, all from that structure and any moments, with no further search. Spin–orbit coupling is left out unless it's named. The interpolated bands were cut into sheets at a row of energies, for a thermal mean at 295 K, and Chambers's formula was summed over the electrons' semiclassical orbits on them, without magnetic breakdown. Except in any section on phonons, the scattering isn't calculated. Every state is assumed to have either the same mean free path λ or the same relaxation time, whose size then cancels from the weak-field Hall coefficient.", "definitions": "The Hall tensor R is that of E = (R B) × J, and is negative for electrons. Its mean is a third of its trace. The Hall density is 1/|eR|, from that mean, and counts the carriers only for a single round pocket. ρλ is the resistivity times an equal path, and its mean is that of the mean conductivity. The Hall mobility is the size of the mean R over the mean resistivity, so in an anisotropic metal it mixes directions. It's left out where the anisotropy is extreme, or puts it above the mobility for every choice of axes. The ballistic conductance is per area of the named plane. x lies along a, y in the plane of a and b, and z at right angles to both.", "tests": "Our tests, as shares of a Hall tensor's largest component (or of 0.5e-10 m³/C, if that is more), for assumed scattering: in the main method, finer meshes and sheets moved about 4,000 metals' tensors at 0 K by a median 0.3%, about one in 100 by over 10%, and the worst by 56%. Our own sum over the triangles stands in for the orbits where the usual sheets failed, where ρλ differs over tenfold between directions, or where the tensors at 0 and 295 K lie very far apart. In PBEsol, VASP with BoltzTraP2 repeated 131 cells of up to 8 atoms within a median 2.5% for equal paths and 5% for equal times, though a tenth were over about 20% off, and the worst 73%. The finer settings moved the mean transverse magnetoresistance at 100 T nm by a median 0.3% of itself and up to 20%, where it's over 0.001%. HSE06's k-mesh is twice as coarse as the others', and neither it nor the phonons' meshes were tested.", "lab_check": "Our Hall coefficients missed their lab check, which was fixed beforehand for equal paths. In 15 nonmagnetic compounds at room temperature, two of them silicides and none an aluminide, the main method's differed from the measured ones by a median 59%, with one sign wrong, and 5 of 14 elements' signs were wrong too. For equal times the compounds' differed by 57%, with no sign wrong. With the phonons' own scattering they differed by 39%, with no sign wrong, in the 14 that gave a value. Most of the measurements are of films or were read off figures, and three doubtful ones were left out. Other studies of three of our worst misses, which we looked for only afterwards, differ from those used by up to tenfold and lie nearer to ours, so these figures may overstate our errors up to twofold.", "series": ["Crystals in Fm-3m with 1 As and 1 X in the primitive cell: Hall coefficients", "Crystals in Fm-3m with 1 Y and 1 X in the primitive cell: Hall coefficients"], "doubts": ["Some of these results are doubtful; see the notes after them."], "with_the_phonons'_scattering": {"method": "The linearised Boltzmann equation was solved at 295 K, at each functional's own 0 K lattice and without spin–orbit coupling, with harmonic phonons and their couplings from density-functional perturbation theory. It leaves out thermal expansion, anharmonicity, defects and all other scattering. The mean free path is ρλ over the resistivity, averaged over three axes.", "doubts": ["Some of these results are doubtful; see the notes after them."], "by_method": {"r²SCAN": {"Hall_coefficient_1e-10_m3_C": -12.7, "resistivity_uohm_cm": 38.4, "mean_free_path_nm": 26.7, "Hall_mobility_cm2_V_s": 33.0, "cell_lengths_A": [5.824, 5.824, 5.824]}, "PBEsol": {"Hall_coefficient_1e-10_m3_C": 1.55, "resistivity_uohm_cm": 20.6, "mean_free_path_nm": 26.6, "Hall_mobility_cm2_V_s": 7.5, "cell_lengths_A": [5.748, 5.748, 5.748]}, "RPBE": {"Hall_coefficient_1e-10_m3_C": -3.32, "resistivity_uohm_cm": 30.7, "mean_free_path_nm": 24.4, "Hall_mobility_cm2_V_s": 11.0, "cell_lengths_A": [5.876, 5.876, 5.876]}}, "the_resistivity's_lab_check": "This method missed its lab check. At room temperature the main method differed from the measured phonon-limited resistivities of 10 compounds by a factor of 1.6 on average (7 too low). Studies of one compound can differ by 70%. It differed from 16 less certain values, most of which include defects' resistance, by a factor of 1.9 on average (15 too low).", "notes_on_the_results": {"doubts": ["In PBEsol the program puts the Hall tensor's numerical error at over 5%.", "With the phonons' scattering, the methods disagree on the mean Hall coefficient's sign."]}}, "Hall_coefficient_at_295_K_for_assumed_scattering_1e-10_m3_C": {"r²SCAN": {"equal_mean_free_paths": -16.8, "equal_relaxation_times": -11.9}, "PBEsol": {"equal_mean_free_paths": -8.89, "equal_relaxation_times": -7.46}, "LAK": {"equal_mean_free_paths": -24.2, "equal_relaxation_times": -12.1}, "HSE06": {"equal_mean_free_paths": -23.2, "equal_relaxation_times": -15.2}, "r²SCAN with spin–orbit coupling": {"equal_mean_free_paths": -24.2, "equal_relaxation_times": -30.0}}, "its_mean_for_equal_paths": {"sign": "All 5 methods with a value have it negative, though they share that assumption.", "range_across_methods_1e-10_m3_C": 15.3, "as_percent_of_their_mean_size": 79.0}, "by_band_in_r²SCAN_for_equal_paths": {"about": "The bands near the Fermi level, upwards in energy, but for those with next to no part. Two that a screw axis sticks together on a face of the zone count as one.", "bands": [{"percent_of_the_conductivity": 7.1, "part_of_the_mean_Hall_coefficient_1e-10_m3_C": 12.1}, {"percent_of_the_conductivity": 17.3, "part_of_the_mean_Hall_coefficient_1e-10_m3_C": 20.0}, {"percent_of_the_conductivity": 21.0, "part_of_the_mean_Hall_coefficient_1e-10_m3_C": 20.8}, {"percent_of_the_conductivity": 54.7, "part_of_the_mean_Hall_coefficient_1e-10_m3_C": -69.7}]}, "magnetoresistance": {"about": "The rise of the resistivity in a field, in % and to no finer than 0.001, for equal paths. It depends only on the field times the path. A mean is over fields and currents along x, y and z. These values have no lab check.", "transverse_mean": {"r²SCAN": {"100 T nm": 2.5, "1000 T nm": 130.0}, "PBEsol": {"100 T nm": 1.6, "1000 T nm": 85.0}, "LAK": {"100 T nm": 3.3, "1000 T nm": 160.0}, "HSE06": {"100 T nm": 3.0, "1000 T nm": 150.0}, "r²SCAN with spin–orbit coupling": {"100 T nm": 2.1, "1000 T nm": 120.0}}, "longitudinal_mean": {"r²SCAN": {"100 T nm": 0.2, "1000 T nm": 1.9}, "PBEsol": {"100 T nm": 0.11, "1000 T nm": 1.8}, "LAK": {"100 T nm": 0.27, "1000 T nm": 2.0}, "HSE06": {"100 T nm": 0.23, "1000 T nm": 1.9}, "r²SCAN with spin–orbit coupling": {"100 T nm": 0.076, "1000 T nm": 1.2}}}, "Fermi_surface": {"r²SCAN": {"rho_lambda_1e-16_ohm_m2": 103.0, "mean_speed_1e5_m_s": 6.25, "ballistic_conductance_1e15_S_m2": {"(001)": 0.0714, "(110)": 0.0729, "(111)": 0.0742}}, "PBEsol": {"rho_lambda_1e-16_ohm_m2": 61.6, "mean_speed_1e5_m_s": 7.0, "ballistic_conductance_1e15_S_m2": {"(001)": 0.118, "(110)": 0.121, "(111)": 0.124}}, "LAK": {"rho_lambda_1e-16_ohm_m2": 136.0, "mean_speed_1e5_m_s": 5.65, "ballistic_conductance_1e15_S_m2": {"(001)": 0.054, "(110)": 0.0552, "(111)": 0.056}}, "HSE06": {"rho_lambda_1e-16_ohm_m2": 128.0, "mean_speed_1e5_m_s": 6.3, "ballistic_conductance_1e15_S_m2": {"(001)": 0.0572, "(110)": 0.0584, "(111)": 0.0592}}, "r²SCAN with spin–orbit coupling": {"rho_lambda_1e-16_ohm_m2": 104.0, "mean_speed_1e5_m_s": 6.2, "ballistic_conductance_1e15_S_m2": {"(001)": 0.0715, "(110)": 0.0716, "(111)": 0.0729}}}, "at_0_K": {"Hall_coefficient_1e-10_m3_C": {"r²SCAN": {"equal_mean_free_paths": -17.2, "equal_relaxation_times": -12.3}, "PBEsol": {"equal_mean_free_paths": -9.01, "equal_relaxation_times": -7.53}, "LAK": {"equal_mean_free_paths": -25.3, "equal_relaxation_times": -13.0}, "HSE06": {"equal_mean_free_paths": -24.0, "equal_relaxation_times": -16.0}, "r²SCAN with spin–orbit coupling": {"equal_mean_free_paths": -24.3, "equal_relaxation_times": -31.5}}, "largest_change_of_a_component_with_finer_meshes_and_sheets_in_r²SCAN": {"equal_mean_free_paths": {"1e-10_m3_C": 0.006, "percent_of_the_largest_component": 0.0}, "equal_relaxation_times": {"1e-10_m3_C": 0.013, "percent_of_the_largest_component": 0.1}}}, "copper_calculated_likewise": {"Hall_coefficient_at_295_K_1e-10_m3_C": {"with_the_phonons'_scattering": {"r²SCAN": -0.399, "PBEsol": -0.389, "RPBE": -0.477}, "equal_mean_free_paths": {"r²SCAN": -0.357, "PBEsol": -0.358, "LAK": -0.35, "HSE06": -0.375}, "equal_relaxation_times": {"r²SCAN": -0.452, "PBEsol": -0.453, "LAK": -0.444, "HSE06": -0.472}}, "transverse_magnetoresistance_at_100_T_nm_percent": {"r²SCAN": 0.027, "PBEsol": 0.027, "LAK": 0.027, "HSE06": 0.028}}, "structure_in_r²SCAN": {"conventional_cell": {"lengths_A": [5.8243, 5.8243, 5.8243], "angles_deg": [90.0, 90.0, 90.0]}, "primitive_vectors_A": [[0.0, 2.9122, 2.9122], [2.9122, 0.0, 2.9122], [2.9122, 2.9122, 0.0]], "fractional_sites": [["Y", 0.0, 0.0, 0.0], ["As", 0.5, 0.5, 0.5]]}, "notes_on_the_results": {"doubts": ["The mean Hall coefficient's sign depends on the scattering: r²SCAN's for equal paths is the opposite of that for the phonons' own scattering in PBEsol, and so may be wrong.", "In r²SCAN its bands' parts of the mean Hall coefficient for equal paths nearly cancel, so unequal scattering could change even its sign."]}, "run_times": ["r²SCAN relaxation of the crystal, with a search for lower electronic states, in our DFT code (2 atoms): 13 s on 32 vCPUs (AMD EPYC).", "r²SCAN Fermi sheets at 295 K, with their orbits in a magnetic field, in our DFT code (2 atoms): 31 s on 16 vCPUs (Intel Xeon).", "r²SCAN Fermi sheets at 0 K, with their orbits in a magnetic field, in our DFT code, 2 runs (2 atoms): 5 to 12 s each on 16 vCPUs (AMD EPYC, Intel Xeon).", "PBEsol Fermi sheets at 295 K, with their orbits in a magnetic field, in our DFT code (2 atoms): 24 s on 16 vCPUs (Intel Xeon).", "PBEsol Fermi sheets at 0 K, with their orbits in a magnetic field, in our DFT code (2 atoms): 19 s on 16 vCPUs (Intel Xeon).", "LAK Fermi sheets at 295 K, with their orbits in a magnetic field, in our DFT code (2 atoms): 35 s on 16 vCPUs (Intel Xeon).", "LAK Fermi sheets at 0 K, with their orbits in a magnetic field, in our DFT code (2 atoms): 8 s on 16 vCPUs (Intel Xeon).", "HSE06 Fermi sheets at 295 K, with their orbits in a magnetic field, in our DFT code (2 atoms): 16 s on 16 vCPUs (AMD EPYC).", "HSE06 Fermi sheets at 0 K, with their orbits in a magnetic field, in our DFT code (2 atoms): 7 s on 16 vCPUs (AMD EPYC).", "r²SCAN with spin–orbit coupling Fermi sheets at 295 K, with their orbits in a magnetic field, in our DFT code (2 atoms): 48 s on 16 vCPUs (Intel Xeon).", "r²SCAN with spin–orbit coupling Fermi sheets at 0 K, with their orbits in a magnetic field, in our DFT code (2 atoms): 8 s on 16 vCPUs (AMD EPYC).", "r²SCAN phonons and their Hall coefficient, in our DFT code (2 atoms): 680 s on 32 vCPUs (AMD EPYC).", "PBEsol relaxation of the crystal, with a search for lower electronic states, in our DFT code (2 atoms): 24 s on 32 vCPUs (AMD EPYC 9755).", "PBEsol phonons and their Hall coefficient, in our DFT code (2 atoms): 1,449 s on 32 vCPUs (Intel Xeon).", "RPBE relaxation of the crystal, with a search for lower electronic states, in our DFT code (2 atoms): 17 s on 32 vCPUs (AMD EPYC 9755).", "RPBE phonons and their Hall coefficient, in our DFT code (2 atoms): 506 s on 32 vCPUs (Intel Xeon)."]}